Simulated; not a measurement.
{"formula": "HfMnCo2", "space_group": "Fm-3m", "property": "orbital make-up of the electronic states", "method": {"name": "r²SCAN, with Löwdin's projections of the states", "program": "our DFT code", "known_error": "In our tests on 61 crystals, our DFT code and VASP agreed within 0.05 eV on a centre and 1 point on a share nine times in ten, but another choice of orbitals often changes a share by 10 to 60% of itself, and typically moves a centre by 0.1 eV, or by 0.3 for an early metal's d and 0.7 for a metal's p."}, "notes": ["Our DFT code projects the states on free atoms' orbitals, made orthogonal by Löwdin's method, and our own script averages over energy, so counts and shares are approximate.", "A shell's centre is the mean energy of the middle 80% of its filled states, over all its element's atoms, and its marks are the means around their 10% and 90% points. Its count includes its share of the bonds, so a formally empty shell has one too.", "Energies are from the Fermi level, and states are counted down to −12 eV, or −17 for Hf 5d. A shell may have gaps between its marks, so its centre is a mean and needn't be a level. Weight in a distant band can pull a mark far out, and the centre too.", "Densities of states are of both spins, and are converged to about 5%, except beside narrow peaks and in dips. Those at the Fermi level are averaged over about 0.1 eV, so beside a steep edge they take in its tail.", "The rest of the states lies in shells that aren't named, such as most elements' outer s, or in no orbital, as between the atoms. Most metals' empty p shells aren't projected on, so their neighbours' counts and shares take in part of that weight.", "These states are calculated without spin–orbit coupling, which would split Hf 5d.", "The remaining notes are on the crystal's structure and ground state.", "r²SCAN can give a metal moments that are too large, or that the real one lacks, and can choose the wrong order."], "structure": {"cell": {"a": 6.04}, "sites": [["Hf", "4a", 0, 0, 0], ["Mn", "4b", 0.5, 0.5, 0.5], ["Co", "8c", 0.25, 0.25, 0.25]], "relaxed_in": "r²SCAN", "starting_structure": "a calculated one from the Alexandria database"}, "values": {"filled_shells": {"Hf 5d": {"electrons_per_atom": 3.3, "centre_eV": -2.66, "lower_mark_eV": -4.5, "upper_mark_eV": -0.9}, "Mn 3d": {"electrons_per_atom": 5.6, "centre_eV": -2.47, "lower_mark_eV": -4.1, "upper_mark_eV": -1.0}, "Co 3d": {"electrons_per_atom": 7.9, "centre_eV": -1.96, "lower_mark_eV": -3.6, "upper_mark_eV": -0.9}}, "states_at_the_fermi_level_per_eV_per_atom": 0.38, "mean_states_per_eV_per_atom_in_ranges_from_the_fermi_level": {"−1.5 to 0 eV": 1.39, "−0.3 to 0 eV": 0.38, "0 to 0.3 eV": 0.34, "0 to 1.5 eV": 0.34}, "shares_at_the_fermi_level_percent": {"Hf 5d": 25, "Co 3d": 24, "Mn 3d": 15, "the rest": 37}, "states_at_the_fermi_level_per_eV_per_atom_of_its_element": {"Hf 5d": 0.38, "Mn 3d": 0.22, "Co 3d": 0.18}}, "ground_state": {"method": "r²SCAN", "program": "our DFT code", "energy_above_hull_meV_per_atom": 0, "magnetic_order": "ferromagnetic"}, "notes_on_the_results": {"notes": ["Within 1.5 eV of the Fermi level the density of states, per eV and atom and averaged over about 0.1 eV, is highest (2.50) at −1.05 eV. It stays above half of that from −2.83 to −0.83 eV, which reaches beyond those 1.5 eV. Within 1.5 eV of the Fermi level it is lowest (0.30) at +1.25 eV."]}, "run_times": {"this_property": ["Our DFT code, r²SCAN single point with density of states (4 atoms, 10×10×10 k-mesh, 19×19×19 k-mesh for the density of states, spin-polarised): 32 s on 4 vCPUs (AMD EPYC)."]}}